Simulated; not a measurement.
{"formula": "SrMg3SiN4", "space_group": "I4_1/a", "property": "point defect", "of": {"defect": "Eu on Sr's site"}, "method": {"name": "r²SCAN supercell at one k-point, searched from several starting structures in PBEsol, relaxed in VASP, given its energies by single points in our DFT code, corrected for its size, and set against HSE06's band edges", "program": "VASP 6.6.1 for the supercells' structures, with our DFT code for their energies, our DFT code for the band edges and the permittivity, and pydefect 0.10.1 for the correction", "known_error": "Levels of a 4f shell weren't checked against measurement, but in r²SCAN Eu's lay 1.1 and 2.9 eV nearer the valence band, in two crystals, than an empirical model of spectra puts them; formation energies were 0.5 eV off for Schottky and Frenkel pairs, nearly all in halides, and a like calculation of neutral oxygen vacancies was 0.8 eV off. All those tests but the oxygen vacancies' had VASP's energies for the supercells, and not our DFT code's. The cells weren't relaxed again in our DFT code, which would usually change the energies only slightly. A capture's relaxation and emission peak are more sensitive to that."}, "notes": ["Charges from +1 to −3 were calculated, in a supercell of 72 atoms whose images lie 10.6 Å apart. There, at one mean-value k-point, away from Γ, VASP relaxed 17 defect structures with PBEsol, and then, with r²SCAN, the best at each charge that the defect held. A relaxation stops, often at its first step in the second functional, once it is predicted to gain under 4 meV more in the first or 8 meV in the second, and that gain is counted. One that runs out of steps may have up to 50 meV left. The size correction (after Kumagai and Oba) uses a static permittivity of 16.7 to 17.1 by axis.", "Where Eu has a partly filled d or f shell, its levels are less sure, since r²SCAN misplaces such a shell. Spin–orbit coupling is left out, though it is strong in the f shell of Eu.", "The remaining notes are on the crystal's structure and ground state.", "The gap in r²SCAN is typically 20 to 30% too narrow, by our tests."], "structure": {"origin_choice": 2, "cell": {"a": 11.519, "c": 13.543}, "sites": [["Sr", "16f", 0.2393, 0.0113, 0.3248], ["Mg", "16f", 0.0032, 0.3898, 0.8204], ["Mg", "16f", 0.0213, 0.4104, 0.5604], ["Mg", "16f", 0.0264, 0.4044, 0.0621], ["Si", "16f", 0.0358, 0.427, 0.3064], ["N", "16f", 0.0436, 0.096, 0.4171], ["N", "16f", 0.0531, 0.0767, 0.2001], ["N", "16f", 0.0804, 0.0749, 0.6856], ["N", "16f", 0.0934, 0.086, 0.9485]], "relaxed_in": "r²SCAN", "starting_structure": "a measured one from the Crystallography Open Database"}, "values": {"host_band_gap_eV": 3.76, "stable_charges": [1, 0, -1], "transition_levels": [{"charges": "+1/0", "above_valence_band_eV": 1.42, "below_conduction_band_eV": 2.34}, {"charges": "0/-1", "above_valence_band_eV": 3.74, "below_conduction_band_eV": 0.02}], "formation_energy_with_fermi_level_at_valence_band_top_eV": {"+1": -1.38, "0": 0.04, "-1": 3.78, "-2": 7.79, "-3": 12.02}, "formation_energy_with_fermi_level_in_mid_gap_eV": 0.04, "growth_for_these_energies": {"favours_the_defect": "most", "chemical_potentials_from_elements_at_0_K_eV": {"Eu": -0.35, "Sr": -0.41}, "in_equilibrium_with": ["solid EuMg₃SiN₄ from the Materials Project"]}, "unpaired_electrons": {"+1": 6, "0": 7, "-1": 8}, "capture_of_a_carrier": {"charge_before": 1, "captures": "electron", "zero_phonon_line_eV": 2.34, "relaxation_energy_eV": 0.49, "mean_phonon_energy_meV": 64, "huang_rhys_factor": null, "classical_barrier_to_nonradiative_capture_eV": null, "emission_peak_if_radiative_eV": 1.85, "emission_width_at_300_K_eV": 0.45}}, "ground_state": {"method": "r²SCAN", "program": "our DFT code", "energy_above_hull_meV_per_atom": 0, "magnetic_order": "none"}, "notes_on_the_results": {"notes": ["Aligned by the mean electrostatic potential, HSE06's valence-band top lies 0.59 eV below r²SCAN's, and its conduction-band bottom level with r²SCAN's, whose gap is 3.17 eV with the supercell's settings. Unless it is said below, a deep level stays put while those edges move, so its depth changes by that edge's shift.", "The formation energies and levels are from single points in our DFT code with r²SCAN, at the same k-point, on the structures that VASP relaxed: the perfect cell's and the defect's at charges of +1, 0, −1, −2 and −3. The elements' energies are our DFT code's too, as the chemical potentials are. The structures, the spins, the orbitals that decide which states count and the relaxation that follows a capture are VASP's. So are r²SCAN's own gap and band edges above.", "At a charge of +1, with six unpaired electrons and 94% of the atoms' spin on one Eu, it has 7 N at 2.57 to 3.00 Å, 2 Si at 3.18 to 3.22 Å and 1 Mg at 3.19 Å, where Sr had 7 N at 2.64 to 2.97 Å, 1 Mg at 3.17 Å and 2 Si at 3.21 Å. At a charge of 0, with seven unpaired electrons and 98% of the atoms' spin on one Eu, it has 7 N at 2.63 to 3.08 Å, 4 Mg at 3.16 to 3.21 Å and 2 Si at 3.21 to 3.25 Å, where Sr had 7 N at 2.64 to 2.97 Å, 4 Mg at 3.17 to 3.27 Å and 2 Si at 3.21 Å. At a charge of −1, with eight unpaired electrons and 94% of the atoms' spin on one Eu, it has 7 N at 2.57 to 3.08 Å, 1 Mg at 3.18 Å and 2 Si at 3.22 to 3.27 Å, where Sr had 7 N at 2.64 to 2.97 Å, 1 Mg at 3.17 Å and 2 Si at 3.21 Å.", "At a charge of +1 the defect can capture an electron from the conduction-band bottom, which frees 2.34 eV. The atoms then move, by 1.2 amu^½ Å in mass-weighted distance, and give 0.49 eV to phonons, so the emission peaks at 1.85 eV. Of that relaxation, 0.31 eV is the correction for the cell's size, mostly for the ions' polarisation beyond it. The motion and its forces are only those within the cell. By the forces that set off that motion, the phonons' mean energy is 64 meV. That makes the band 0.42 eV wide at half its height in the cold, and 0.45 eV at 300 K. The classical barrier to capture and the Huang–Rhys factor are too sensitive to the small forces that were left on the initial structure to be given. Any error in HSE06's gap passes into these energies. Stiff modes rule the phonons' mean energy, so a Huang–Rhys factor made from it would be a lower bound. This isn't the light of a transition within Eu's own d or f shells, which wasn't calculated. In our tests in GaN, this method's emission peaks were 0.15 to 0.9 eV too low.", "N₂ is taken as no richer than at 1000 K and 1 bar, and all else is at 0 K. With the Fermi level less than 1.38 eV above the valence-band top its energy is below zero, so it would form until it had pushed the Fermi level back.", "The level (0/−1) lies so near the conduction-band bottom that the charge −1 may not be stable. Each charge's spin was set by Hund's rule. Only the nearest neighbours are listed, so longer bonds may be left out. HSE06 often makes so wide a gap too narrow, by a few tenths of an eV or, in the widest, by over 2 eV, so levels may lie further from one edge or both than is given, and one just inside the true gap may be missed. The edges' error also passes into the formation energies of charged states, and of those with a shallow or localised carrier."]}, "run_times": {"this_property": ["Our DFT code, r²SCAN single point, 7 runs (72 atoms): from 28 s (16 k-points) to 4.6 min (1 k-point, spin-polarised, charged cell) on 4 vCPUs (Intel Xeon), summing to 14 min.", "Our DFT code, HSE06 single point with band energies (72 atoms, 2×2×2 k-mesh, bands at 2 k-points): 3.5 min on 32 vCPUs (AMD EPYC).", "Our DFT code, r²SCAN single point with band energies (72 atoms, 3×3×3 k-mesh, bands at 4 k-points): 13 s on 16 vCPUs (AMD EPYC).", "Our DFT code, r²SCAN DFPT Γ-point phonons, permittivity and Born charges with their ground state (72 atoms, 16 k-points, further k-points of its own for the field's response): 5.7 min on 16 vCPUs (AMD EPYC).", "pydefect, finite-size charge corrections, 20 runs: 2 to 3 s each on 4 vCPUs (AMD EPYC), summing to 47 s.", "Its runs, timed or not, include those on the perfect crystal, and any on an element, but not those behind its hull of competing phases."]}}